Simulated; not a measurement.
{"formula": "Sr5Bi2Te2S6", "space_group": "P-3m1", "property": "band gap", "method": {"name": "HSE06, without phonons or spin–orbit coupling, but for the values that name the coupling", "program": "dft", "known_error": "In our tests on 56 compounds of Tl, Pb or Bi, HSE06 without spin–orbit coupling missed the measured gap by 0.5 eV on average, and was usually too wide."}, "notes": ["The change that spin–orbit coupling makes to the gap is from HSE06 made self-consistent with it.", "The gap with the coupling is the one to compare with measurement.", "In our tests on 16 gaps under 4 eV, HSE06 with the coupling was 0.2 eV narrower than measured on average, and it can be 1 eV narrower in an ionic crystal.", "The remaining notes are on the crystal's structure and ground state.", "The ground state's two gaps alone don't show whether spin–orbit coupling has inverted the bands."], "values": {"band_gap_eV": 1.6, "gap_type": "direct", "valence_top_at": "Γ", "conduction_bottom_at": "Γ", "least_direct_gap_eV": 1.6, "band_gap_with_spin_orbit_eV": 0.6, "least_direct_gap_with_spin_orbit_eV": 0.6}, "structure": {"cell": {"a": 4.259, "c": 27.577}, "sites": [["Sr", "1a", 0, 0, 0], ["Sr", "2d", "1/3", "2/3", 0.1258], ["Sr", "2d", "1/3", "2/3", 0.7483], ["Bi", "2c", 0, 0, 0.3782], ["Te", "2d", "1/3", "2/3", 0.5577], ["S", "2c", 0, 0, 0.1887], ["S", "2d", "1/3", "2/3", 0.3132], ["S", "2d", "1/3", "2/3", 0.9371]], "relaxed_in": "r²SCAN+rVV10", "starting_structure": "a calculated one, made by putting other elements into a structure from the Materials Project or the Crystallography Open Database and relaxing it with the learned potential PET-OMat"}, "ground_state": {"method": "r²SCAN+rVV10", "program": "dft", "energy_above_hull_meV_per_atom": 9, "band_gap_eV": 1.36, "band_gap_with_spin_orbit_eV": 0.47, "magnetic_order": "none"}, "run_times": {"this_property": ["HSE06 single point with band energies, 3 runs (15 atoms, bands at 1 k-point): from 29 s (25 k-points) to 45 s (49 k-points) on 16 vCPUs (AMD EPYC), summing to 1.9 min.", "HSE06+SOC single point (15 atoms, 25 k-points): 2.1 min on 16 vCPUs (AMD EPYC).", "Together these used 64 vCPU-minutes."]}}